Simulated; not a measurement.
{"formula": "Zn2SeS", "space_group": "P3m1", "property": "phonon spectrum", "method": {"name": "harmonic phonons by finite displacements in r²SCAN", "program": "The DFT code for the forces and phonopy 4.13 for the interpolation, with our own scripts for the force constants and sums", "known_error": "In our tests of r²SCAN on insulators without moments, the highest optical frequency at Γ, without any longitudinal shift, was typically 1.3% from the measured one (91 crystals) and the entropy at 298 K 1.2% (62), with nine in ten within about 6 and 4%, but one soft polar mode was 30% too low."}, "notes": ["The force constants are from frozen waves at 8 distinct wavevectors, on a superlattice that is at least 12 Å across.", "The LO–TO splitting is from Born charges and ε∞ found by perturbation theory with r²SCAN.", "The optical frequencies at Γ are without the shift of the longitudinal modes.", "The sums over the modes are given whether or not the crystal survives to each temperature, and leave out anharmonicity and thermal expansion.", "An instability between the calculated wavevectors could be missed, as could a weak one to a uniform strain.", "The Debye temperature is that of a Debye spectrum with the same mean frequency, and can lie far from the usual one, which rests on the sound waves.", "The dispersion's lines are in the reciprocal axes of the conventional cell, and run from Γ up to the wave that doubles the primitive cell. A point with * is interpolated, which is least sure for the lowest branches, and can make a real mode imaginary. At ζ = 0 the longitudinal modes have their shift for that direction.", "The remaining notes are on the crystal's structure and ground state.", "The gap in r²SCAN is typically 20 to 30% too narrow, by our tests."], "caution": "The crystal's structure or ground state is in some doubt; see the notes after the results.", "values": {"has_imaginary_modes": false, "highest_frequency_cm-1": 334, "optical_frequencies_at_gamma_cm-1": [63, 63, 187, 209, 216, 216, 259, 259, 302], "highest_longitudinal_frequency_at_gamma_cm-1": 334, "frequencies_at_zone_boundary_cm-1": {"A": [45, 45, 55, 55, 119, 138, 215, 215, 243, 258, 258, 333], "M": [58, 85, 87, 101, 165, 185, 213, 221, 226, 274, 302, 309], "L": [67, 73, 81, 86, 182, 191, 220, 221, 224, 274, 300, 305]}, "dispersion_cm-1": {"(ζ, 0, 0)": {"ζ = 0": [0, 0, 0, 63, 63, 187, 209, 216, 226, 259, 302, 303], "ζ = 1/8*": [28, 29, 59, 68, 84, 181, 208, 216, 230, 261, 301, 305], "ζ = 1/4": [48, 55, 79, 98, 117, 178, 207, 218, 233, 267, 301, 310], "ζ = 3/8*": [57, 77, 84, 103, 149, 185, 208, 220, 230, 272, 301, 311], "ζ = 1/2": [58, 85, 87, 101, 165, 185, 213, 221, 226, 274, 302, 309]}, "(ζ, ζ, 0)": {"ζ = 0": [0, 0, 0, 63, 63, 187, 209, 216, 226, 259, 302, 303], "ζ = 1/6*": [62, 66, 89, 100, 121, 178, 206, 222, 231, 273, 301, 308], "ζ = 1/4": [84, 85, 100, 106, 150, 180, 206, 220, 232, 284, 302, 307], "ζ = 1/3*": [92, 94, 101, 108, 165, 170, 211, 214, 235, 289, 303, 306], "ζ = 1/2": [58, 85, 87, 101, 165, 185, 213, 221, 226, 274, 302, 309]}, "(0, 0, ζ)": {"ζ = 0": [0, 0, 0, 63, 63, 187, 216, 216, 235, 259, 259, 334], "ζ = 1/8*": [15, 15, 35, 62, 62, 183, 215, 215, 237, 258, 258, 334], "ζ = 1/4*": [29, 29, 61, 61, 69, 171, 215, 215, 239, 258, 258, 334], "ζ = 3/8*": [40, 40, 58, 58, 99, 154, 215, 215, 242, 258, 258, 333], "ζ = 1/2": [45, 45, 55, 55, 119, 138, 215, 215, 243, 258, 258, 333]}}, "density_of_states": {"bin_width_cm-1": 20, "percent_of_modes": [0, 1, 3, 13, 14, 4, 1, 3, 7, 4, 13, 12, 0, 7, 4, 13, 1]}, "mean_frequency_cm-1": 182, "mean_frequency_by_element_cm-1": {"Zn": 148, "Se": 167, "S": 264}, "debye_temperature_of_the_mean_frequency_K": 349, "widest_gap_cm-1": 15, "branch_groups": [{"branches": 6, "range_cm-1": [0, 191], "kinetic_energy_percent": {"Zn": 71, "Se": 22}}, {"branches": 3, "range_cm-1": [206, 243], "kinetic_energy_percent": {"Se": 55, "Zn": 43}}, {"branches": 3, "range_cm-1": [258, 334], "kinetic_energy_percent": {"S": 83, "Zn": 15}}], "zero_point_energy_meV_per_atom": 33.8, "vibrational_free_energy_meV_per_atom": {"50 K": 33, "100 K": 29, "200 K": 11, "298 K": -18, "600 K": -149, "1000 K": -383}, "vibrational_entropy_J_per_K_mol_atoms": {"50 K": 3.7, "100 K": 11.1, "200 K": 23.8, "298 K": 32.7, "600 K": 49.5, "1000 K": 62.0}, "isochoric_heat_capacity_J_per_K_mol_atoms": {"50 K": 7.0, "100 K": 14.7, "200 K": 21.2, "298 K": 23.1, "600 K": 24.5, "1000 K": 24.8}, "isochoric_specific_heat_at_298_K_J_per_g_K": 0.383, "mean_on_site_force_constant_N_per_m": {"Zn": 104, "Se": 153, "S": 141}, "rms_displacement_along_one_axis_at_298_K_Å": {"Zn": 0.107, "Se": 0.093, "S": 0.092}, "rms_displacement_along_one_axis_at_0_K_Å": {"Zn": 0.048, "Se": 0.041, "S": 0.05}, "rms_displacement_by_axis_at_298_K_Å": {"Zn": {"c": 0.106, "perpendicular to c": 0.108}, "Se": {"c": 0.09, "perpendicular to c": 0.095}, "S": {"c": 0.091, "perpendicular to c": 0.092}}}, "structure": {"cell": {"a": 3.903, "c": 6.411}, "sites": [["Zn", "1a", 0, 0, 0], ["Zn", "1b", "1/3", "2/3", 0.4775], ["Se", "1a", 0, 0, 0.6166], ["S", "1b", "1/3", "2/3", 0.1136]], "relaxed_in": "r²SCAN", "starting_structure": "a calculated one from the Open Quantum Materials Database"}, "ground_state": {"method": "r²SCAN", "program": "dft", "energy_above_hull_meV_per_atom": 16, "magnetic_order": "none"}, "notes_on_the_results": {"notes": ["The zone's boundary is listed only where a wave doubles the cell. The softest mode there has 51% of its kinetic energy on Se and 49% on Zn, and moves the atoms mostly perpendicular to c.", "The remaining notes are on the crystal's structure and ground state.", "Another structure of this formula, one from the Materials Project in space group P-4m2, lies 6 meV per atom below the crystal."]}, "run_times": {"this_property": ["r²SCAN single point, 29 runs: from 9 s (4 atoms, 384 k-points) to 28 s (8 atoms, 192 k-points) on 4 vCPUs (AMD EPYC), summing to 9.4 min.", "r²SCAN single point, 28 runs (16 atoms, 96 k-points): 12 to 32 s each on 16 vCPUs, summing to 8.2 min.", "r²SCAN DFPT permittivity and Born charges with their ground state (4 atoms, 240 k-points, further k-points of its own for the field's response): 21 s on 4 vCPUs (AMD EPYC).", "phonopy, phonon spectrum and thermal properties from given force constants (4 atoms): 2 s on 4 vCPUs (AMD EPYC).", "phonopy, phonon density of states from given force constants (4 atoms): 2 s on 4 vCPUs (AMD EPYC).", "phonopy, phonon dispersion from given force constants (4 atoms): 2 s on 4 vCPUs (AMD EPYC).", "Together these used 2.9 vCPU-hours."]}}